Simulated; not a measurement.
{"formula": "Fr2AuOH", "space_group": "P2_1/m", "property": "electric field gradients and quadrupole couplings", "method": {"name": "r²SCAN+rVV10", "program": "dft", "known_error": "These runs use's own PAW data, which differ from the ground state's."}, "notes": ["The gradients are for atoms at rest. Vzz is the tensor's principal value of largest size. A coupling is the size of eQVzz/h, for the isotope's tabulated quadrupole moment Q (Stone, IAEA, INDC(NDS)-0833, 2021). A site's number counts its element's sites in the structure's order.", "Spin–orbit coupling is left out, which can move the gradients at and beside Au. In our tests it moved some heavy elements' by next to nothing, and Bi's in Bi₂Se₃ by over half.", "We haven't compared a gradient at Fr1 and Fr2 with measurement, so the known error doesn't cover it.", "Our tests had no ²H. Where water or a CH₃, NH₃ or NH₄ group turns, a measured coupling is an average, and can be far smaller.", "The remaining notes are on the crystal's structure and ground state.", "Nearly all the compounds of Fr from which the hull is built are copies of like elements' compounds, so a missing competing phase is likelier than usual.", "In our tests on compounds of Rh, Ir, Pd, Pt or Au with oxygen or a halogen, the gap in r²SCAN+rVV10 was typically 30 to 50% narrower than HSE06's, which may itself be too wide."], "values": {"sites": {"Fr1": {"Vzz_1e21_V_per_m2": 17.0, "asymmetry": 0.1}, "Fr2": {"Vzz_1e21_V_per_m2": -6.12, "asymmetry": 0.22}, "Au": {"Vzz_1e21_V_per_m2": -2.54, "asymmetry": 0.51, "Vzz_axis": "along b", "isotope": "197Au", "quadrupole_coupling_size_MHz": 33.6, "highest_NQR_line_MHz": 17.5}, "O": {"Vzz_1e21_V_per_m2": 13.8, "asymmetry": 0.03, "isotope": "17O", "quadrupole_coupling_size_MHz": 8.57, "highest_NQR_line_MHz": 2.57}, "H": {"Vzz_1e21_V_per_m2": 4.3, "asymmetry": 0.01, "isotope": "2H", "quadrupole_coupling_size_MHz": 0.297, "highest_NQR_line_MHz": 0.224}}}, "structure": {"cell": {"a": 7.129, "b": 4.599, "c": 9.649, "beta": 108.63}, "sites": [["Fr", "2e", 0.1988, 0.25, 0.3865], ["Fr", "2e", 0.2271, 0.25, 0.9589], ["Au", "2e", 0.6593, 0.25, 0.301], ["O", "2e", 0.8001, 0.25, 0.8296], ["H", "2e", 0.657, 0.25, 0.7893]], "relaxed_in": "r²SCAN+rVV10", "starting_structure": "a guess, made by putting other elements into another crystal's structure, with its cell estimated from like compounds, by learned potentials and a fit to DFT's volumes"}, "ground_state": {"method": "r²SCAN+rVV10", "program": "dft", "energy_above_hull_meV_per_atom": 35, "magnetic_order": "none"}, "notes_on_the_results": {"notes": ["By Löwdin's projections in the DFT code, Au's d orbitals hold 9.95 electrons, and dxy + dx²−y² − (dxz + dyz)/2 − dz² is 0.00, with z along the axis of Vzz. These counts move charge from anions to cations, so they compare only between sites with like neighbours, and to about 0.03 electron. A positive imbalance makes Vzz more positive, but uneven p orbitals, which aren't counted, often outweigh it.", "The gradient at Au is less sure than the known error says. Those of linear gold(I) were 11 to 38% too small, and those of square-planar gold(III) up to 1.9 mm/s off, most of all where the measured one is near zero."]}, "run_times": {"this_property": ["r²SCAN+rVV10 single point with electric field gradients (10 atoms, 140 k-points): 42 s on 4 vCPUs (Intel Xeon).", "r²SCAN+rVV10 single point (10 atoms, 140 k-points): 18 s on 16 vCPUs (Intel Xeon).", "Together these used 7.6 vCPU-minutes."]}}